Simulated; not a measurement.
{"formula": "Zr3Sn", "space_group": "Pm-3n", "property": "electron–phonon coupling and superconductivity", "method": {"name": "An attempt at harmonic phonons and their coupling to the electrons by linear response in r²SCAN, without spin–orbit coupling, and then at the isotropic Eliashberg equations, with an assumed μ* of 0.13, the conventional value (arXiv:cond-mat/9604124), which we take at the phonons' root mean square energy", "program": "dft", "known_error": "In our tests on 39 superconductors it gave 0.3 to 5.5 times the measured transition temperature, and typically 1.3 times, on 20 its λ was typically 1.5 times the value inferred from experiment, and a few metals that hardly superconduct, or don't, got transitions of up to 12 K."}, "notes": ["Spin fluctuations are left out, and if they are strong here they would lower the transition, or remove it."], "caution": "Some of these results are doubtful; see the notes after them.", "values": {"electron_phonon_coupling_lambda": null, "superconducting_temperature_K": null}, "structure": {"cell": {"a": 5.637}, "sites": [["Zr", "6c", 0.25, 0, 0.5], ["Sn", "2a", 0, 0, 0]], "relaxed_in": "r²SCAN", "starting_structure": "a calculated one from the Materials Project"}, "ground_state": {"method": "r²SCAN", "program": "dft", "energy_above_hull_meV_per_atom": 24, "magnetic_order": "ferromagnetic"}, "notes_on_the_results": {"notes": ["No value is given. The ground state has moments, which a run in PBEsol didn't keep, and this calculation is of the crystal without them.", "The run's numbers follow all the same. They may be far off.", "The DFT code relaxed the crystal again in r²SCAN, where its volume is 0.2% smaller. Linear response gave its harmonic phonons and their coupling to the electrons, on a mesh that stands for a supercell 11 Å wide. The electrons' smearing of 0.4 eV, with which the phonons were calculated, can hide a weak charge-density wave. For the sums over the Fermi surface, the phonons and their coupling were interpolated onto a much denser mesh.", "Coupling: λ = 1.07, with 1.40 states per eV per atom at r²SCAN's Fermi level. The density of states is averaged over much less than 0.1 eV, and a mean over that range differs from it. The phonons that couple have a logarithmic mean of 12.8 meV and a root mean square of 14.4 meV, so λ⟨ω²⟩ = 224 meV². That product goes inversely as the mass of the atoms that move, so it weighs light atoms most, and compares the strength of scattering only between crystals of like masses. The highest phonon is 30.1 meV.", "Phonons under 14.3 meV give half of λ. By wavevector, the 46% of the zone that couples most strongly gives half. The three lowest of the 24 branches give 26%. By the atoms that move, Zr gives 0.81 and Sn gives 0.26.", "Transition: the isotropic Eliashberg equations give 10.0 K with an assumed repulsion of μ* = 0.13 at the phonons' root mean square energy, 11.8 K with 0.10 and 8.3 K with 0.16. McMillan's formula gives 9.9 K, and Allen and Dynes's 10.5 K.", "The anisotropic equations, which let the gap vary over the Fermi surface as it can in a clean crystal, and follow the density of states away from the Fermi level, give 10.8 K. At a quarter of that temperature, the middle 90% of the states at the Fermi level have gaps of 1.45 to 2.17 meV, a spread of 40% of their mean.", "The coupling makes the electrons 1 + λ = 2.07 times as heavy, and with that their heat capacity over the temperature is γ = 27.41 mJ/(mol K²) per formula unit. The bands alone give a plasma energy of E = 3.8 eV and a Fermi speed of v = 0.30 × 10⁶ m/s, in the mean over directions. Without defects, the London penetration depth is then ħc√(1 + λ)/E = 75 nm. Mitrović's fit gives a superconducting gap of Δ = 1.69 meV for the isotropic transition, and so a coherence length of ħv/(πΔ(1 + λ)) = 17.7 nm.", "With an eighth of the points on the mesh for the Fermi surface, λ comes out within 1%, and the transition 0.2 K lower. The full mesh's density of states is within 3% of the converged one. The phonons' own mesh wasn't refined.", "The remaining notes are on the crystal's structure and ground state.", "DFT often gives a metal weak moments that the real one lacks, so this one's may not be real."]}, "run_times": {"this_property": ["r²SCAN single point, 2 runs (8 atoms): 4 s (54 k-points) and 5 s (500 k-points) on 4 vCPUs (AMD EPYC).", "r²SCAN relaxation (8 atoms, 256 k-points, 4 steps): 6 s on 4 vCPUs (AMD EPYC).", "r²SCAN DFPT electron–phonon coupling with its ground state, Boltzmann resistivity and Eliashberg equations (8 atoms, 6×6×6 k-mesh, 2×2×2 q-mesh, 16×16×16 fine k- and q-mesh): 24 min on 16 vCPUs (Intel Xeon).", "Together these used 6.3 vCPU-hours."]}}